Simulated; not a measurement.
{"formula": "CoNb3S6", "space_group": "P6_322", "property": "magnetic ground state among collinear orders", "method": {"name": "r²SCAN", "program": "dft", "known_error": "On metals of V to Ni other than oxides and halides in our tests, it told rightly whether a magnet has a net moment or is an antiferromagnet in 82 of 96, made strong magnets' net moments 14% too large on average, and gave moments to 13 of 22 that have no magnetic order. Its competing phases and elements may have used one too. Put on one zero, their energies agreed within 0.13 meV per atom in nine of ten, but about one magnetic run in fifty ended in another state."}, "notes": ["The moments are spins alone, and a site's is that within a sphere whose radius is about 0.4 of its atom's shortest bond.", "Without a U, r²SCAN can turn an insulating sulfide or selenide with moments into a metal, as r²SCAN did GaV₄S₈ in our tests, though most such metals had no gap in HSE06 either.", "r²SCAN can give a metal moments that are too large, or that the real one lacks, and can choose the wrong order."], "caution": "Some of these results are doubtful; see the notes after them.", "structure": {"cell": {"a": 5.802, "c": 11.982}, "sites": [["Co", "2c", "1/3", "2/3", 0.25], ["Nb", "2a", 0, 0, 0], ["Nb", "4f", "1/3", "2/3", 0.5019], ["S", "12i", 0.0015, 0.3336, 0.3701]], "relaxed_in": "r²SCAN", "starting_structure": "a calculated one from the Materials Project"}, "values": {"magnetic_order": "antiferromagnetic", "kind_of_order_is_decided_in_this_method": true, "net_moment_μB_per_formula_unit": 0.0, "site_moments_μB": {"Co": [2.09, -2.09], "S": [0.04, -0.04]}, "list_of_orders": [{"order": "the ground state's order (spins opposed in 2/3 of the Co–Co pairs at 5.81 Å and 2/3 at 6.86 Å)", "energy_meV_per_magnetic_atom": -10.6}, {"order": "spins opposed in 2/3 of the Co–Co pairs at 5.81 Å and half at 6.86 Å", "energy_meV_per_magnetic_atom": -4.3}, {"order": "parallel spins", "energy_meV_per_magnetic_atom": 0}, {"order": "spins opposed in 2/3 of the Co–Co pairs at 5.81 Å and 1/3 at 6.86 Å", "energy_meV_per_magnetic_atom": 0.9}]}, "measured": ["The measured magnetic order is antiferromagnetic, with k = (1/2, 1/2, 0), by neutron diffraction, on a single crystal, at low temperature (Popčević et al., arXiv:2003.08127, 2020).", "A real order can be non-collinear, or repeat over a longer distance than any of the few arrangements that are calculated."], "ground_state": {"method": "r²SCAN", "program": "dft", "energy_above_hull_meV_per_atom": 0}, "notes_on_the_results": {"notes": ["By their coarse meshes of k-points, the list's energies can be several meV off.", "Spins are opposed in 2/3 of the Co–Co pairs at 5.80 Å and in 2/3 at 6.86 Å. The spins form alternating (110) layers, 2.9 Å apart.", "This is the lowest state found from nine collinear starts. The list's distances and energies, per Co, are from rougher runs with fewer k-points, on the structure relaxed from parallel spins. With the two compared states relaxed and with the full k-points, this state lies 10.1 meV per Co below parallel spins. The list leaves out further states, from +5.6 up.", "In its magnetic order, a distortion shifts atoms by up to 0.01 Å, which is averaged out in the structure that is given."]}}